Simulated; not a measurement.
{"formula": "NbBe2", "space_group": "Fd-3m", "property": "plasma frequency and Fermi velocity", "method": {"name": "r²SCAN", "program": "The DFT code and BoltzTraP2 26.3.1", "known_error": "In our tests on 28 metals, its plasma frequencies missed the measured ones by 13% in the median and were mostly too high, most of all in the magnets Fe and FeSn, at 1.7 and 2.6 times the measured."}, "notes": ["BoltzTraP2 interpolated the bands from 256 irreducible k-points. The sums over the Fermi surface are at 300 K, without spin–orbit coupling. The plasma frequency is Drude's, unscreened. All electrons are taken to have one mean free path λ, which isn't calculated. Correlations that make electrons heavier are left out."], "values": {"plasma_frequency_eV": 2.97, "rms_fermi_velocity_1e5_m_per_s": 3.12, "resistivity_times_mean_free_path_1e-16_ohm_m2": 19.0}, "structure": {"origin_choice": 2, "cell": {"a": 6.531}, "sites": [["Nb", "8a", 0.125, 0.125, 0.125], ["Be", "16d", 0.5, 0.5, 0.5]], "relaxed_in": "r²SCAN", "starting_structure": "a calculated one from the Materials Project"}, "ground_state": {"method": "r²SCAN", "program": "dft", "energy_above_hull_meV_per_atom": 20, "magnetic_order": "none"}, "notes_on_the_results": {"notes": ["On their own k-mesh, these sums have 0.40 states per eV and atom at the Fermi level."]}, "run_times": {"this_property": ["r²SCAN single point with band energies, 5 runs (6 atoms, 9×9×9 k-mesh): from 6 s (bands at 104 k-points) to 14 s (bands at 320 k-points) on 4 vCPUs (AMD EPYC), summing to 46 s.", "BoltzTraP2, band interpolation and Boltzmann transport, 3 runs (6 atoms, 4 bands): from 5 s (45 irreducible k-points) to 9 s (256 irreducible k-points) on 4 vCPUs (Intel Xeon), summing to 20 s.", "Together these used 4.4 vCPU-minutes."]}}